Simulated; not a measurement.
{"formula": "Zr2Ti2BiSb", "space_group": "I4mm", "property": "relaxed structure and formation energy", "method": {"name": "r²SCAN", "program": "our DFT code", "known_error": "On compounds other than oxides and halides in our tests, it missed measured formation enthalpies by 0.06 eV per atom and volumes by 1.6% on average. Its competing phases and elements may have used any of our builds. Put on one zero, their energies agreed within 0.13 meV per atom in nine of ten, but about one magnetic run in fifty ended in another state."}, "notes": ["A learned potential took the relaxation's first steps, and DFT finished it. No distortion of lower symmetry was looked for, except any that an order of spins or orbitals brings, so the crystal may be unstable against one.", "The values with spin–orbit coupling rest on a further run, with no atom moved and the spins started along c. All the others leave it out. In our tests on six compounds, our DFT code and VASP differed by 0.01 eV per atom on average in the coupling's effect on the formation energy.", "The hull is built from a list of measured and predicted phases of these elements, in the same method. Most of those were relaxed by a learned potential and then loosely by DFT, which in a few left the potential's cell as it was.", "In our tests the cohesive energies of 22 transition metals missed by 0.4 eV per atom on average, and a compound carries its elements' errors in proportion.", "Without spin–orbit coupling, which lowers free atoms of Tl, Pb, Bi and Po, the cohesive energy is too high.", "The states at the Fermi level are averaged over about 0.1 eV.", "A label such as Zr1 counts that element's sites, in the structure's order.", "Our list of phases has no other structure of this formula, so none was compared."], "caution": "Some of these results are doubtful; see the notes after them.", "values": {"formation_energy_eV_per_atom": -0.546, "energy_above_hull_meV_per_atom": 5, "cohesive_energy_eV_per_atom": 4.81, "band_gap_eV": 0.0, "states_at_fermi_level_per_eV_per_atom": 0.45, "unenhanced_sommerfeld_coefficient_mJ_per_K2_per_mol_of_atoms": 1.06, "density_g_per_cm3": 7.92, "volume_Å3_per_atom": 21.27, "magnetic_order": "antiferromagnetic", "kind_of_order_is_decided_in_this_method": true, "net_moment_μB_per_formula_unit": 0.0, "formation_energy_with_spin_orbit_eV_per_atom": -0.529, "band_gap_with_spin_orbit_eV": 0.0, "states_at_fermi_level_with_spin_orbit_per_eV_per_atom": 0.44, "dimensions_of_bonding": 3, "is_polar": true, "nearest_neighbours_Å": {"Ti–Sb": 2.85, "Ti–Bi": 2.92, "Zr–Sb": 2.93}, "neighbours": {"Zr1": "4 Sb at 2.93 Å, 1 Bi at 3.03 Å, 4 Ti at 3.36 Å and 4 Zr at 3.65 Å", "Zr2": "1 Sb at 2.95 Å, 4 Bi at 2.95 Å, 4 Ti at 3.51 Å and 4 Zr at 3.65 Å", "Ti": "2 Sb at 2.85 Å, 4 Ti at 2.85 Å, 2 Bi at 2.92 Å and 4 Zr (2 at 3.36 and 2 at 3.51 Å) [distorted cuboctahedron]", "Bi": "4 Ti at 2.92 Å and 5 Zr (4 at 2.95 and 1 at 3.03 Å)", "Sb": "4 Ti at 2.85 Å and 5 Zr (4 at 2.93 and 1 at 2.95 Å)"}, "lowest_mixture_of_other_formulas": [{"formula": "ZrTiSb", "space_group": "I4/mmm", "share_of_atoms": 0.5, "formation_energy_eV_per_atom": -0.729, "structure_is_by_analogy": true}, {"formula": "ZrTi2Bi", "space_group": "Cmcm", "share_of_atoms": 0.333, "formation_energy_eV_per_atom": -0.318, "structure_is_from": "Alexandria"}, {"formula": "ZrBi", "space_group": "Cmcm", "share_of_atoms": 0.167, "formation_energy_eV_per_atom": -0.477, "structure_is_from": "the Materials Project"}], "energy_above_that_mixture_meV_per_atom": 5}, "structure": {"cell": {"a": 4.038, "c": 15.655}, "sites": [["Zr", "2a", 0, 0, 0], ["Zr", "2a", 0, 0, 0.3548], ["Ti", "4b", 0, 0.5, 0.1714], ["Bi", "2a", 0, 0, 0.8061], ["Sb", "2a", 0, 0, 0.543]], "relaxed_in": "r²SCAN", "before_relaxation": {"source": "a calculated one from the Open Quantum Materials Database", "space_group": "I4mm", "cell": {"a": 4.018, "c": 15.815}, "sites": [["Zr", "2a", 0, 0, 0], ["Zr", "2a", 0, 0, 0.3588], ["Ti", "4b", 0, 0.5, 0.1732], ["Bi", "2a", 0, 0, 0.8064], ["Sb", "2a", 0, 0, 0.5462]]}}, "notes_on_the_results": {"notes": ["The formation energy is relative to ω-Zr (lower in r²SCAN than its usual form), ω-Ti (lower in r²SCAN than its usual form), rhombohedral Bi and rhombohedral Sb.", "Only some starts reach its moments, and DFT often gives such a metal moments that the real one lacks, so this one's may not be real.", "In its magnetic order, a distortion strains the crystal by up to 0.5% and shifts atoms by up to 0.03 Å, which is averaged out in the structure that is given."]}, "run_times": {"relaxation_and_ground_state": ["The learned potential PET-MAD, first guess at the structure, which DFT may not use (6 atoms): 14 s on 4 vCPUs (AMD EPYC).", "Our DFT code, r²SCAN single point, 12 runs: from 6 s (6 atoms, 243 k-points, light settings) to 75 s (12 atoms, 144 k-points, spin-polarised, light settings) on 4 vCPUs (AMD EPYC), summing to 5.1 min.", "Our DFT code, r²SCAN single point, 6 runs (spin-polarised): from 17 s (12 atoms, 400 k-points) to 80 s (24 atoms, 72 k-points, light settings) on 16 vCPUs (AMD EPYC), summing to 3.6 min.", "Our DFT code, r²SCAN relaxation, 3 runs (spin-polarised): from 14 s (6 atoms, 400 k-points, 5 steps) to 32 s (12 atoms, 160 k-points, 6 steps) on 16 vCPUs (AMD EPYC), summing to 73 s.", "Our DFT code, r²SCAN single point with band energies (12 atoms, 400 k-points, bands at 282 k-points, spin-polarised): 83 s on 16 vCPUs (AMD EPYC).", "Our DFT code, r²SCAN single point with density of states (12 atoms, 80 k-points, 640-point k-mesh for the density of states, spin-polarised): 38 s on 16 vCPUs (AMD EPYC).", "Our DFT code, r²SCAN+SOC single point with density of states (12 atoms, 80 k-points, 640-point k-mesh for the density of states): 1.8 min on 16 vCPUs (AMD EPYC).", "Together these used 2.7 vCPU-hours."]}}